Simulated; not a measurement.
{"formula": "HgCd(CO3)2", "space_group": "C2/c", "property": "refractive index and optical absorption", "method": {"name": "r²SCAN by independent particles, moved to HSE06's gap, without excitons, local fields, phonons or spin–orbit coupling", "program": "dft", "known_error": "In our tests on 54 crystals with direct gaps over 1.2 eV, it missed the refractive index measured below the gap by 3% on average, while Abbe numbers were about a quarter too high, and absorption near the edge was often only half the measured."}, "notes": ["Local fields, which are strong in a molecule or a molecular ion, would lower the index most along its bonds, and can halve the birefringence, though they hardly changed a carbonate's. If p, d or f levels of Hg form a band edge, spin–orbit coupling mixes them, which can brighten a weak or forbidden transition, though not one that parity forbids, and can shrink the spread between polarisations.", "The onsets share the error of HSE06's gap. In our tests on 31 oxides and halides of Zn, Cd, Ga, In, Ge, Sn or Sb, HSE06's gap was nearly always narrower than the measured one, by 0.55 eV on average.", "Coordinates of k are in the reciprocal axes of the conventional cell.", "The remaining notes are on the crystal's structure and ground state.", "The gap of an oxide of Zn, Cd, In or tetravalent Sn in r²SCAN is often half the real one."], "values": {"refractive_index_at_long_wavelengths": 1.82, "electronic_permittivity": 3.32, "refractive_index_at_589_nm": 1.86, "refractive_index_at_589_nm_by_polarisation": {"at 25° from c": 1.69, "along b": 1.9, "at 41° from a": 1.97}, "birefringence_at_long_wavelengths": 0.257, "birefringence_at_589_nm": 0.278, "abbe_number": 32, "onset_of_direct_absorption_at_1_per_μm_eV": 4.03, "onset_above_band_gap_eV": 0.82, "onset_of_direct_absorption_at_10_per_μm_eV": 5.1, "direct_absorption_at_589_nm_per_μm": 0, "efficiency_of_an_ideal_solar_cell_0.5_μm_thick_by_direct_absorption_percent": 0.3}, "structure": {"cell": {"a": 8.093, "b": 9.863, "c": 6.301, "beta": 105.44}, "sites": [["Hg", "4e", 0, 0.1183, 0.25], ["Cd", "4e", 0, 0.6015, 0.25], ["C", "8f", 0.2506, 0.3526, 0.2479], ["O", "8f", 0.1208, 0.4131, 0.1226], ["O", "8f", 0.1272, 0.0797, 0.6279], ["O", "8f", 0.2426, 0.279, 0.749]], "relaxed_in": "r²SCAN", "starting_structure": "a calculated one from the Alexandria database"}, "ground_state": {"method": "r²SCAN", "program": "dft", "energy_above_hull_meV_per_atom": 26, "magnetic_order": "none"}, "notes_on_the_results": {"notes": ["Every transition is moved up by 1.25 eV, which makes the least direct gap 3.51 eV, as in HSE06. The band gap in HSE06 is 3.21 eV, and without phonons nothing is absorbed between the two.", "The transition across r²SCAN's least direct gap, at a point near k = (0, 0.11, 0), is weak: its Kane energy 2|p|²/m is 0.03 eV, as a mean over polarisations. The first transition at that point whose mean Kane energy is 1 eV or more lies 1.60 eV higher.", "Direct absorption that is under 1 per μm, but can still matter in a thick piece, begins at the least direct gap of 3.51 eV.", "Some polarisation reaches 1 per μm at 3.69 eV, and at 4.32 eV all of them do, a spread of 0.64 eV. The first polarisation lies along b and the last at 20° from c, 90° apart.", "Up to 11 eV, the mean ε₂, smoothed by 0.1 eV, has a peak of 3.5 at 9.3 eV."]}, "run_times": {"this_property": ["HSE06 single point with band energies (20 atoms, 48 k-points, bands at 4 k-points): 61 s on 16 vCPUs (Intel Xeon).", "r²SCAN single point with independent-particle optics (20 atoms, 80 k-points, 139 bands, k·p interpolation between the k-points): 90 s on 4 vCPUs (Intel Xeon).", "r²SCAN single point with independent-particle optics (20 atoms, 80 k-points, 1 k-point for the optics, 28 empty bands): 38 s on 4 vCPUs (Intel Xeon).", "Together these used 25 vCPU-minutes."]}}